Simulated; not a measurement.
{"formula": "Cr2P", "space_group": "P-62m", "property": "magnetic ground state among collinear orders", "method": {"name": "r²SCAN", "program": "dft", "known_error": "On metals of V to Ni other than oxides and halides in our tests, it told rightly whether a magnet has a net moment or is an antiferromagnet in 82 of 96, made strong magnets' net moments 14% too large on average, and gave moments to 13 of 22 that have no magnetic order. Its competing phases and elements may have used any of our builds. Put on one zero, their energies agreed within 0.13 meV per atom in nine of ten, but about one magnetic run in fifty ended in another state."}, "notes": ["The moments are spins alone, and a site's is that within a sphere whose radius is about 0.4 of its atom's shortest bond.", "A label such as Cr1 counts that element's sites, in the structure's order.", "The polarisation is averaged over about 0.1 eV.", "Moments that are too large can reverse the polarisation's sign, as they do in iron.", "In our tests r²SCAN made most magnetic metals' net moments too large, a few by over half. A weak moment can be several times too large, and even a large one may not be real.", "r²SCAN's large moments on Cr made several metals' volumes over 5% too large in our tests."], "caution": "Some of these results are doubtful; see the notes after them.", "structure": {"cell": {"a": 6.232, "c": 3.53}, "sites": [["Cr", "3f", 0.3977, 0, 0], ["Cr", "3g", 0.7491, 0, 0.5], ["P", "1a", 0, 0, 0], ["P", "2d", "1/3", "2/3", 0.5]], "relaxed_in": "r²SCAN", "starting_structure": "a calculated one from the Alexandria database"}, "values": {"magnetic_order": "ferrimagnetic", "kind_of_order_is_decided_in_this_method": true, "net_moment_μB_per_formula_unit": 0.96, "magnetisation_T": 0.28, "site_moments_μB": {"Cr1": 3.06, "Cr2": -2.11, "P1": 0.05, "P2": -0.04}, "spin_polarisation_at_fermi_level_percent": 57, "list_of_orders": [{"order": "the ground state's order (spins opposed in none of the Cr2–Cr2 pairs at 2.71 Å, all of the Cr1–Cr2 pairs at 2.80 Å and all at 2.81 Å)", "energy_meV_per_magnetic_atom": 0}, {"order": "spins opposed in none of the Cr2–Cr2 pairs at 2.71 Å, all of the Cr1–Cr2 pairs at 2.80 Å and 1/3 at 2.81 Å", "energy_meV_per_magnetic_atom": 50}, {"order": "spins opposed in none of the Cr2–Cr2 pairs at 2.71 Å, 2/3 of the Cr1–Cr2 pairs at 2.80 Å and 2/3 at 2.81 Å", "energy_meV_per_magnetic_atom": 82}]}, "ground_state": {"method": "r²SCAN", "program": "dft", "energy_above_hull_meV_per_atom": 0}, "notes_on_the_results": {"notes": ["By their coarse meshes of k-points, the list's energies can be several meV off.", "Spins are parallel out to 2.71 Å, and opposed in all of the Cr1–Cr2 pairs at 2.80 Å and in all at 2.81 Å.", "This is the lowest state found from 20 collinear starts. The list's distances and energies, per Cr, are from rougher runs with fewer k-points, on the structure relaxed from parallel spins. Some spins of a parallel start turned over by themselves, so there is no relaxed parallel state to compare with. The list leaves out further states, from +95 up."]}}